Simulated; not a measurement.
{"layers_of": "acac", "formula": "C5H7O2", "series": "Only the coverage changes.", "abbreviations": {"acac": "acetylacetonate, C5H7O2"}, "face": "Ir(111)", "about": "Part of a network of reactions for the thermal atomic layer deposition of Ir on itself. The slab was cut from the crystal at rev-vdW-DF2's lattice (a = 3.859 Å), and is 11.1 Å thick, with its lowest 67% of atoms held. In rev-vdW-DF2's tests of this slab with Cl, CO and an adatom, a finer k-mesh than the energies' moved an energy of adsorption by up to 0.02 eV (1.0%), a wider cell (where the site was the same) by 0.05 eV (2.3%), and more held layers by 0.06 eV (2.9%), where the percentages are of those energies' mean size.", "method": "Plane-wave PAW DFT in our DFT code. rev-vdW-DF2 made the structures and vibrations, from starts that learned potentials proposed, and r²SCAN+rVV10, optB88-vdW and RPBE are single points on those structures. optB88-vdW is close kin to rev-vdW-DF2, so their agreement shows little. RPBE has no dispersion, so it binds large fragments too weakly, to the slab and to each other. A star marks what is adsorbed. Energies are electronic, with no zero-point energy unless they say so. PET-MAD ran with D3 dispersion. The slab is Ir96, with its lowest 64 atoms held, in a cell of 1.03 nm² by 30 Å, with a dipole correction. Its k-mesh is 2×2 shifted for structures and 3×3 shifted for energies, which are extrapolated from a Gaussian smearing of 0.2 eV. Each energy had a search for lower electronic states. rev-vdW-DF2's also tested for a magnet, and the other methods have spin only where it found one. Each layer is the lowest that was found with every copy whole and touching the slab, and with no atom of the slab over about 1.8 Å from its site. It has to repeat with the cell, so an order that doesn't fit is missed. Copies may not come within bonding distance, of about 1.25 single bonds, except by metal, Si or B atoms, or as bare P. Nothing here tests a layer against breaking up, or against a compound of the film. The cell holds only a few copies, and some counts can't pack evenly in it. So where the binding jumps, and by how much, depends on the cell as well as on the ligand. ", "known_errors": ["Against 9 binding energies of H, O and small molecules on Ru, Rh and Ir, derived from measurements, the mean absolute error was 0.33 eV (29% of the mean size) in rev-vdW-DF2, 0.49 (43%) in r²SCAN+rVV10, 0.33 (29%) in optB88-vdW and 0.29 (25%) in RPBE. In rev-vdW-DF2, all of them were too strong. RPBE's error is mostly that of NH₃ and two alkanes, which it binds too weakly or not at all. In rev-vdW-DF2, 7 differences between them of over 0.2 eV (0.61 on average) were 25% off, and 100% had the right sign. So rev-vdW-DF2 missed our pass mark (0.2 eV and 25%, with differences under 50% off and 85% right in sign). Trends between faces are barely tested. No measured case had a halogen, a precursor or a large ligand, or was on Mo or a compound.", "Against the 7 densest layers seen in vacuum on Ru and Rh, the mean absolute error was 0.10 of a layer (17% of the mean size) in rev-vdW-DF2, 0.14 (23%) in r²SCAN+rVV10, 0.10 (17%) in optB88-vdW and 0.08 (14%) in RPBE. Ours end where one more molecule binds by under 30 kT, partly at assumed temperatures, and Cl's and Br's were 56% and 31% too dense in rev-vdW-DF2, though slow sticking may limit the measured ones. Against 2 measured falls of binding with coverage on Ru, the mean absolute error was 0.18 eV (41% of the mean size) in rev-vdW-DF2, 0.15 (34%) in r²SCAN+rVV10, 0.18 (40%) in optB88-vdW and 0.07 (16%) in RPBE. So rev-vdW-DF2 met our pass mark (20% in the layers, and 0.2 eV and 50% in the falls). No measured case was of a large ligand, or on Mo or a compound.", "For 42 random fragments and faces, a search twice as long from another seed differed by 0.010 eV a copy on average over 216 counts (4% of their mean change with coverage), and 0.24 at worst, where no atom of the slab had moved by over 0.8 Å. Where one had, it was 0.037 eV a copy on average over 69 counts (11% of their mean change with coverage), and 0.23 at worst.", "In 54 random cases with no spin in the narrower cells, VASP's r²SCAN+rVV10 gave the changes in a copy's mean energy with coverage within 0.011 eV of this program's on average (2.4% of their mean size), and 0.05 eV at worst."], "search": "At each count the learned potential PET-MAD began 64 to 96 relaxations, of ordered and random arrangements and of changes to the lowest. Another learned potential also ranked the lowest, with short anneals. DFT relaxed up to 5 of each count, and a lower one may exist.", "reaction": "5 CH4(g) + 2 H2O(g) → acac* + 8.5 H2(g)", "how_to_read": "A further copy's energy is the mean for those added since the row before. Structures have z from the clean slab's highest atom, and leave out H. Distances between copies leave out H.", "clean_face_in_rev-vdW-DF2": {"sides_Å": [[10.91, 0.0], [-5.46, 9.45]], "repeats_of_its_smallest_cell": 16, "work_function_eV": 5.75, "highest_atoms_Å": "Ir 0.00 0.00 -2.18; Ir -1.36 2.36 -2.18; Ir -2.72 4.72 -2.18; Ir -4.09 7.09 -2.18; Ir 2.73 0.00 -2.18; Ir 1.37 2.36 -2.18; Ir 0.00 4.72 -2.18; Ir -1.36 7.09 -2.18; Ir 5.46 0.00 -2.18; Ir 4.10 2.36 -2.18; Ir 2.73 4.72 -2.18; Ir 1.37 7.09 -2.18; Ir 8.19 0.00 -2.18; Ir 6.83 2.36 -2.18; Ir 5.46 4.72 -2.18; Ir 4.10 7.09 -2.18; Ir 0.01 1.57 0.00; Ir -1.35 3.93 0.00; Ir -2.72 6.29 0.00; Ir -4.08 8.66 0.00; Ir 2.74 1.57 0.00; Ir 1.38 3.93 0.00; Ir 0.01 6.29 0.00; Ir -1.35 8.66 0.00; Ir 5.47 1.57 0.00; Ir 4.11 3.93 0.00; Ir 2.74 6.29 0.00; Ir 1.38 8.66 0.00; Ir 8.20 1.57 0.00; Ir 6.83 3.93 0.00; Ir 5.47 6.29 0.00; Ir 4.11 8.66 0.00"}, "layers": [{"copies": 1, "per_nm²": 1.0, "each_further_copy_eV": {"rev-vdW-DF2": 4.19, "r²SCAN+rVV10": 4.54, "optB88-vdW": 4.1, "RPBE": 6.63, "range": "2.53 eV, 52% of their mean size (0.44 eV without RPBE)", "signs": "agree"}, "in_rev-vdW-DF2": {"copies_by_their_bonds": {"C to 1 Ir (×2); O to 1 Ir (×2)": 1}, "bonds_to_the_slab_Å": {"C–Ir": "2.13 to 2.17", "O–Ir": "2.02 to 2.10"}, "mean_bader_charge_e": -0.57, "work_function_eV": 4.63, "largest_move_of_a_slab_atom_Å": 0.09, "structure_Å": "C 0.28 6.54 3.15; C -0.70 6.90 2.04; O -0.87 8.27 1.97; C -2.12 6.26 2.11; C -2.12 4.92 2.69; C -2.78 4.68 4.02; O -1.57 3.93 2.14"}}, {"copies": 2, "per_nm²": 1.9, "each_further_copy_eV": {"rev-vdW-DF2": 4.08, "r²SCAN+rVV10": 4.43, "optB88-vdW": 3.95, "RPBE": 6.76, "range": "2.81 eV, 58% of their mean size (0.48 eV without RPBE)", "signs": "agree"}, "mean_of_all_copies_eV": {"rev-vdW-DF2": 4.14, "r²SCAN+rVV10": 4.49, "optB88-vdW": 4.03, "RPBE": 6.7}, "in_rev-vdW-DF2": {"copies_by_their_bonds": {"C to 1 Ir (×2); O to 1 Ir (×2)": 2}, "bonds_to_the_slab_Å": {"C–Ir": "2.13 to 2.17", "O–Ir": "2.02 to 2.11"}, "to_the_nearest_other_copy_Å": "3.22", "mean_bader_charge_e": -0.63, "work_function_eV": 4.03, "largest_move_of_a_slab_atom_Å": 0.1, "structure_Å": "C 5.70 1.83 3.14; C 4.72 2.19 2.04; O 4.51 3.55 1.99; C 3.31 1.52 2.10; C 3.31 0.19 2.68; C 2.63 -0.06 3.99; O 3.89 -0.80 2.14; C 2.97 6.55 3.14; C 1.99 6.91 2.04; O 1.78 8.28 1.99; C 0.58 6.25 2.10; C 0.58 4.91 2.68; C -0.11 4.66 3.98; O 1.16 3.93 2.14"}}, {"copies": 3, "per_nm²": 2.9, "each_further_copy_eV": {"rev-vdW-DF2": 5.07, "r²SCAN+rVV10": 5.37, "optB88-vdW": 4.8, "RPBE": 7.98, "range": "3.18 eV, 55% of their mean size (0.57 eV without RPBE)", "signs": "agree"}, "mean_of_all_copies_eV": {"rev-vdW-DF2": 4.45, "r²SCAN+rVV10": 4.78, "optB88-vdW": 4.28, "RPBE": 7.12}, "in_rev-vdW-DF2": {"copies_by_their_bonds": {"C to 1 Ir (×2); O to 1 Ir (×2)": 2, "C to 1 Ir; O to 1 Ir (×2)": 1}, "bonds_to_the_slab_Å": {"C–Ir": "2.12 to 2.21", "O–Ir": "2.02 to 2.18"}, "to_the_nearest_other_copy_Å": "2.89 to 2.93", "mean_bader_charge_e": -0.55, "work_function_eV": 3.33, "largest_move_of_a_slab_atom_Å": 0.24, "structure_Å": "C 5.73 6.15 3.27; C 5.58 5.23 2.07; O 6.64 4.35 2.00; C 4.29 4.35 2.09; C 3.13 5.02 2.65; C 2.50 4.49 3.91; O 2.63 6.07 2.15; C -0.19 7.16 2.91; C -1.42 7.60 2.16; O -2.36 6.65 2.05; C -1.77 9.04 2.29; C -3.12 9.31 2.74; C -3.33 9.92 4.09; O -4.14 8.90 2.13; C 9.47 3.55 3.36; C 9.61 2.35 2.48; O 10.78 1.94 2.16; C 8.40 1.53 2.20; C 8.62 0.17 2.73; C 8.11 -0.15 4.11; O 9.29 -0.71 2.15"}}, {"copies": 4, "per_nm²": 3.9, "each_further_copy_eV": {"rev-vdW-DF2": 4.89, "r²SCAN+rVV10": 5.26, "optB88-vdW": 4.81, "RPBE": 9.1, "range": "4.29 eV, 71% of their mean size (0.45 eV without RPBE)", "signs": "agree"}, "mean_of_all_copies_eV": {"rev-vdW-DF2": 4.56, "r²SCAN+rVV10": 4.9, "optB88-vdW": 4.42, "RPBE": 7.62}, "in_rev-vdW-DF2": {"copies_by_their_bonds": {"C to 1 Ir (×2); O to 1 Ir (×2)": 4}, "bonds_to_the_slab_Å": {"C–Ir": "2.06 to 2.25", "O–Ir": "2.08 to 2.12"}, "to_the_nearest_other_copy_Å": "2.29", "mean_bader_charge_e": -0.64, "work_function_eV": 3.44, "largest_move_of_a_slab_atom_Å": 0.14, "structure_Å": "C -2.83 8.83 4.16; C -2.84 8.69 2.66; O -1.70 8.66 2.12; C -4.11 8.30 1.99; C -4.39 6.79 2.08; C -5.26 6.44 3.28; O -3.16 6.14 2.04; C 8.08 4.12 4.16; C 8.07 3.96 2.66; O 9.21 3.94 2.12; C 6.80 3.57 1.99; C 6.52 2.07 2.08; C 5.66 1.72 3.28; O 7.75 1.42 2.04; C 2.63 8.84 4.16; C 2.62 8.69 2.66; O 3.76 8.66 2.12; C 1.35 8.30 1.99; C 1.07 6.79 2.08; C 0.20 6.44 3.28; O 2.29 6.14 2.04; C 2.63 4.11 4.16; C 2.62 3.96 2.66; O 3.76 3.94 2.12; C 1.35 3.57 1.99; C 1.07 2.07 2.08; C 0.20 1.71 3.28; O 2.29 1.42 2.04"}}, {"copies": 5, "per_nm²": 4.8, "each_further_copy_eV": {"rev-vdW-DF2": 8.98, "r²SCAN+rVV10": 9.3, "optB88-vdW": 8.6, "RPBE": 11.8, "range": "3.20 eV, 33% of their mean size (0.70 eV without RPBE)", "signs": "agree"}, "mean_of_all_copies_eV": {"rev-vdW-DF2": 5.44, "r²SCAN+rVV10": 5.78, "optB88-vdW": 5.25, "RPBE": 8.45}, "in_rev-vdW-DF2": {"copies_by_their_bonds": {"C to 1 Ir; O to 1 Ir (×2)": 2, "C to 1 Ir (×2); O to 1 Ir (×2)": 2, "O to 1 Ir": 1}, "bonds_to_the_slab_Å": {"C–Ir": "2.05 to 2.20", "O–Ir": "2.00 to 2.19"}, "to_the_nearest_other_copy_Å": "2.34 to 2.76", "mean_bader_charge_e": -0.53, "work_function_eV": 4.04, "largest_move_of_a_slab_atom_Å": 0.16, "structure_Å": "C -1.18 4.75 4.24; C -0.91 4.92 2.77; O -1.33 3.98 2.06; C 0.06 5.93 2.22; C 1.22 5.13 2.72; C 1.72 5.34 4.12; O 1.61 4.12 2.07; C 5.20 3.07 4.15; C 5.04 2.91 2.66; O 4.33 3.76 2.08; C 5.79 1.81 1.99; C 7.24 2.28 2.03; C 8.02 1.86 3.28; O 7.13 3.69 1.95; C 2.07 2.27 4.17; C 1.83 1.89 2.73; O 2.85 1.66 2.05; C 0.47 1.49 2.24; C 0.71 0.11 2.82; C 0.48 -0.13 4.30; O 1.31 -0.76 2.13; C -3.76 6.04 5.65; C -2.84 7.20 5.28; O -2.52 7.96 6.23; C -2.45 7.39 3.91; C -1.54 8.37 3.51; C -0.72 9.06 4.58; O -1.25 8.72 2.30; C 2.73 8.31 4.22; C 2.67 8.36 2.71; O 1.57 8.55 2.16; C 3.96 8.27 1.98; C 4.42 6.81 1.98; C 5.30 6.29 3.09; O 3.19 6.14 1.89"}}], "denser_layers": "The search stopped once further copies bound over 3.5 eV more weakly than a lone one on PET-MAD. Beyond 4 in the cell further copies bind over 3.5 eV more weakly than a lone one in rev-vdW-DF2, so those rows are forced packings. A real layer may saturate well before that.", "lower_structures": ["In rev-vdW-DF2, with 5 in the cell, a start in which two copies came within bonding distance ended 0.64 eV a cell lower, so that layer is at best metastable."], "whether_the_methods_agree_on_further_copies": {"margin_eV": 0.05, "on_each_member's_sign": {"agree": 5, "disagree": 0}, "on_each_pair's_order": {"agree": 8, "disagree": 2}}, "run_times": ["a search for a fragment's layers with the learned potential PET-MAD (180 atoms): 2,890 s on 16 vCPUs (AMD EPYC).", "anneals by molecular dynamics, and relaxations with a learned potential, and not DFT, 5 runs (110 to 166 atoms): 79 to 128 s each on one shared H100.", "relaxations with a learned potential, and not DFT, 5 runs (110 to 166 atoms): 2 to 4 s each on one shared H100.", "rev-vdW-DF2 relaxation of a slab in our DFT code, 22 runs (96 to 166 atoms): 58 to 559 s each on 16 vCPUs (AMD EPYC).", "rev-vdW-DF2 single point on a slab in our DFT code, with a search for lower electronic states, 7 runs (96 to 166 atoms): 37 to 1,008 s each on 16 vCPUs (AMD EPYC).", "r²SCAN+rVV10 single point on a slab in our DFT code, with a search for lower electronic states, 6 runs (96 to 166 atoms): 276 to 537 s each on 16 vCPUs (AMD EPYC, Intel Xeon).", "optB88-vdW single point on a slab in our DFT code, with a search for lower electronic states, 6 runs (96 to 166 atoms): 70 to 179 s each on 16 vCPUs (AMD EPYC).", "RPBE single point on a slab in our DFT code, with a search for lower electronic states, 6 runs (96 to 166 atoms): 52 to 129 s each on 16 vCPUs (AMD EPYC)."]}